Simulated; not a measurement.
{"title": "A matched pair for the selective deposition of Mo: MoCp₂H₂, with no inhibitor, on Mo(110) and on SiO₂", "precursor": "MoCp₂H₂ [bis(cyclopentadienyl)dihydridomolybdenum]", "co-reactant": "H₂ [hydrogen]", "series": ["Selective deposition: MoCp₂H₂ [bis(cyclopentadienyl)dihydridomolybdenum], with no inhibitor, on two surfaces. The first is each member in turn, and the second is amorphous SiO₂ with 4.1 OH per nm²", "Selective deposition: each precursor, with no inhibitor, on two surfaces. The first is bare Mo(110), and the second is amorphous SiO₂ with 4.1 OH per nm²", "Selective deposition: MoCp₂H₂ [bis(cyclopentadienyl)dihydridomolybdenum], with no inhibitor, on two surfaces. The first is bare Mo(110), and the second is each member in turn"], "method": "Plane-wave PAW DFT, on periodic slabs. Learned potentials quenched any glass and proposed the poses and paths, and r²SCAN+rVV10 refined the lowest, so it gives the structures, bond lengths and charges. The other functionals' energies are single points on those structures, with hybrids only where the slab has a gap. A lower pose or path may exist, and only a few sorts of first reaction were searched.", "known_errors": "Such calculations failed our test of whether they predict a measured selectivity. A kinetic rule, which we fixed beforehand, turned their energies into a call of growth on one surface, on the other, or with no selectivity. It was right for 22 of 50 published cases (44%), where always saying “no selectivity” is right for 25. Of the 25 selective cases it got 6 and had 3 backwards, and it called 9 of the other 25 selective. Where all the functionals agreed it was right for 19 of 38. On 24 further cases it got 11, as does that same guess. This tests the slabs, the energies and that rule together, and says nothing of any one energy's accuracy. The simpler comparisons of rates that are given here weren't tested themselves, and neither they nor the methods' agreement should be read as a forecast of whether or where a film grows. Each surface is one small, ideal patch, which is taken to stay as it is. A rate is that of the most reactive site that was found, however scarce, so a face with few such sites can seem as reactive as one with many. Steps, grain boundaries, dirt, later reactions, the precursor's decomposition in the gas and the growth of nuclei are left out, so a ratio of first steps' rates isn't a film's selectivity. This method's transition states missed our check against measurements: r²SCAN+rVV10 put 18 of 19, mostly of small molecules on silicon and metals, lower against the gas than experiments do, and was off by 0.38 eV on average (76% of their mean size, or 3.7 decades in a rate at 250 °C), and rev-vdW-DF2 by 0.30 eV (59%). A second check judged r²SCAN+rVV10's mean errors by pass marks that we fixed beforehand. Its measurements are mostly of small molecules, and its desorptions mostly of weakly bound ones, near 200 K. The 55 free-energy barriers to desorption from metals were 22% off, mostly too high, which passes, but is no better than guessing one value for all (rev-vdW-DF2 was 30% off, mostly too low, and misses). Without Au and Ag r²SCAN+rVV10's error is 32%, which would miss. The 31 on bare oxides and graphite were 18% off, which passes (rev-vdW-DF2 was 29% off, and misses). The 20 prefactors of desorption were 1.5 decades off, mostly too high, which only just passes, but is no better than guessing one value for all. The 16 free-energy barriers to a first reaction on metals were 26% off, mostly too low, which misses (rev-vdW-DF2 was 26% off, mostly too low, and misses). The 14 free-energy barriers to a layer's decomposition on metals were 51% off, mostly too high, which misses, and is no better than guessing one value for all (rev-vdW-DF2 was 50% off, and misses). The worst was four times too high, in a perfect layer that left its fragments no free site, and 3 more layers gave no value. The 10 chances that a precursor reacts at a collision were 4.2 decades off, too high in 8, which misses, and is no better than guessing one value for all (rev-vdW-DF2 was 4.0 decades off, too high in 8, and misses). About half of those references are our estimates from the dose that saturates a face, whereas the calculation is for its best site. The 12 chances that H₂ or CH₄ reacts at a collision with a metal were 1.6 decades off, too high in 12, which passes (rev-vdW-DF2 was 1.0 decades off, too high in 10, and passes). The 43 full layers' densities were 27% off, which misses. On metals the outcome was right for 42 of 43 molecules that react on heating, and 18 of 27 that leave whole, which misses. Another 5 of its slowest cases hadn't ended. No rate was checked for a precursor of Mo, Ru or Hf, on a native oxide, or for any precursor on a layer. The SiO₂ slab isn't in its lowest form. The values here count from the slab as it was prepared, unless they say otherwise.", "definitions": "Energies are electronic ones, in eV, with no zero-point term. A binding energy, a top and a reaction energy count from the surface and the molecule apart, and are negative where they lie lower. A reaction's top is its highest saddle, or what stands in for one, and its products may lie higher still. Its barrier is that top above the whole molecule's bound state, as it's given. No barrier was searched between that state and the gas or a path's start, so the desorption barrier is taken as the binding's size. A reaction's values are those of the site where its path was followed, and its product may lie lower at another. A table of the fastest reaction's rates takes each method's own fastest at each temperature. A star marks what is bound to the surface, and ·H a molecule or ligand that has taken up a hydrogen.", "rates": {"about": "Rates are by transition-state theory, from each named method's energies on r²SCAN+rVV10's structures, with a value for each temperature. The spread is the range of the methods' logarithms. rev-vdW-DF2 and optB88-vdW are close kin, so their agreement shows little. Gases are ideal, with their translation, rigid rotation, symmetry number and spin. Calculated vibrations are r²SCAN+rVV10's harmonic ones, of the whole molecule and of the surface's light atoms that it engages. A small imaginary one counts as real, and any under 50 cm⁻¹ is raised to that. Estimated vibrations come from a rule of ours, which turns a gas's rigid motions into soft vibrations and is fitted to calculated ones, so their prefactors are only typical ones. On 919 calculated states, most of them outside that fit, it misses the free energy's thermal part by 12% on average (about 13-fold in a rate at 280 °C), and by far more with bulky ligands, so it's shifted to match a like calculated state where there is one. Where H₂ meets a precursor's fragment, the estimate for a top or an added product is instead the median of the like calculated ones, which misses those by 7% on average. Every site is taken to cover 0.2 nm², to match the calculated one, to ignore its neighbours and to trap each molecule that strikes it while it's empty. Desorption follows from that by detailed balance. “At once” marks a constant over kT/h, about 10¹³ s⁻¹, where this theory fails and no spread is given. A reaction's rate is how fast an unreacted site is converted for good, if that were its only reaction. A product can fall back until its by-product leaves, or until a further step uses it up, which is assumed to take a second. Only the time that a site spends unreacted is counted, so a rate can exceed that step's. An H atom that splits off an arriving molecule on a metal is assumed not to return. The rate includes the wait for a molecule, so it can't exceed the collisions, and methods that all reach that limit may still differ on the barrier. Tunnelling, other conformers and a weakly bound molecule's free gliding are left out, so the spread isn't the whole error. These are single steps on an ideal face, and not rates of growth.", "celsius": [150, 250, 350], "pressures_Pa": {"precursor": 10, "co-reactant": 100}}, "surfaces": {"Mo(110)": {"is": "bare Mo(110)", "work_function_eV": {"r²SCAN+rVV10": 4.74}}, "SiO₂": {"is": "amorphous SiO₂ with 4.1 OH per nm²", "note": "This is one patch of 1.5 nm² of one glass, whose sites differ from each other and from other patches'. It has strained small rings, and hollows about 5 Å deep.", "slab's_band_edges_from_the_vacuum_eV": {"r²SCAN+rVV10": {"highest_filled": -8.15, "lowest_empty": -1.93}, "HSE06-D3(BJ)": {"highest_filled": -9.09, "lowest_empty": -1.75}}}}, "precursor_on_the_clean_surfaces": {"Mo(110)": {"cell": "1.12 nm², 64 atoms before the gas, 3×3 k-points and 510 eV", "doubts": ["Some of these results are doubtful; see the notes after them."], "whole_molecule": {"held_by": "4 bonds between its Mo and the face's Mo, 7 bonds between its C and the face's Mo and 2 bonds between its H and the face's Mo", "shortest_distances_Å": {"its Mo to the face's Mo": 2.64, "its C to the face's Mo": 2.18, "its H to the face's Mo": 1.93}, "its_most_stretched_bond": "Mo–C, by 85%", "bader_charge_of_the_bound_molecule_e": -1.65, "binding_energy_eV": {"r²SCAN+rVV10": -3.6, "rev-vdW-DF2": -3.22, "optB88-vdW": -3.04, "spread": "0.56 eV (16%)"}, "vibrations": "calculated", "desorption": {"log10_prefactor_per_second_at_250_C": 18.3, "log10_rate_constant_per_second": {"r²SCAN+rVV10": [-25.8, -17.3, -11.6], "rev-vdW-DF2": [-21.2, -13.6, -8.5], "optB88-vdW": [-19.2, -12.0, -7.1], "spread": [6.6, 5.3, 4.5]}}}, "fastest_reaction_by_r²SCAN+rVV10_at_250_C": {"equation": "MoCp₂H₂ → MoH(C₅H₅)₂* + H*", "doubts": ["Some of these results are doubtful; see the notes after them."], "sort": "scission of its Mo–H bond", "lengths_at_its_top_Å": {"Mo–H, parting": 1.85}, "bader_charge_of_the_gas's_atoms_at_its_end_e": -1.76, "top_eV": {"r²SCAN+rVV10": -3.27, "rev-vdW-DF2": -2.91, "optB88-vdW": -2.75, "spread": "0.52 eV (16%)"}, "reaction_energy_eV": {"r²SCAN+rVV10": -4.38, "rev-vdW-DF2": -3.92, "optB88-vdW": -3.73, "spread": "0.65 eV (15%)"}, "vibrations": "calculated", "log10_prefactor_per_second_at_250_C": 12.9, "notes_on_the_results": {"doubts": ["Another proposed path, which might be lower, came to nothing in DFT.", "Its saddle is very loose, or another motion's."]}}, "log10_rate_of_the_fastest_reaction_per_site_per_second": {"r²SCAN+rVV10": [4.2, 4.2, 4.1], "rev-vdW-DF2": [4.2, 4.2, 4.1], "optB88-vdW": [4.2, 4.2, 4.1], "spread": [0.0, 0.0, 0.0]}, "other_reactions": [{"equation": "MoCp₂H₂ → C₁₀H₁₁Mo* + H*, by C–H scission", "r²SCAN+rVV10": {"top_eV": -3.1, "reaction_energy_eV": -3.77}}], "notes_on_the_results": {"doubts": ["The bound molecule has a bond far longer than in the gas (Mo–C, by 85%), so it's only loosely called whole. Its binding, and the barriers that count from it, are those of a molecule that has already opened or partly come apart."]}}, "SiO₂": {"cell": "1.45 nm², 101 atoms before the gas, 1×1 k-points and 540 eV", "whole_molecule": {"held_by": "3 dihydrogen bonds between its H and the face's H", "shortest_distances_Å": {"its H to the face's H": 1.71}, "bader_charge_of_the_bound_molecule_e": 0.11, "binding_energy_eV": {"r²SCAN+rVV10": -1.25, "rev-vdW-DF2": -1.16, "optB88-vdW": -1.42, "HSE06-D3(BJ)": -1.36, "ωB97M-V": -1.31, "spread": "0.26 eV (21%)"}, "vibrations": "calculated", "desorption": {"log10_prefactor_per_second_at_250_C": 17.3, "log10_rate_constant_per_second": {"r²SCAN+rVV10": [3.9, 6.5, 8.2], "rev-vdW-DF2": [5.0, 7.4, 9.0], "optB88-vdW": [1.9, 4.9, 6.9], "HSE06-D3(BJ)": [2.5, 5.4, 7.3], "ωB97M-V": [3.2, 5.9, 7.7], "spread": [3.1, 2.5, 2.1]}}}, "fastest_reaction_by_r²SCAN+rVV10_at_250_C": {"equation": "O–H* + MoCp₂H₂ → O–MoH(C₅H₅)₂* + H₂", "doubts": ["Some of these results are doubtful; see the notes after them."], "sort": "exchange of its H with the face's O–H", "lengths_at_its_top_Å": {"O–H, parting": 2.14, "Mo–H, parting": 2.48, "H–H, forming": 0.76, "Mo–O, forming": 2.92}, "top_eV": {"r²SCAN+rVV10": 0.21, "rev-vdW-DF2": 0.21, "optB88-vdW": -0.17, "HSE06-D3(BJ)": 0.25, "ωB97M-V": 0.2, "spread": "0.42 eV (200%)"}, "reaction_energy_with_the_by_product_in_the_gas_eV": {"r²SCAN+rVV10": -0.87, "rev-vdW-DF2": -0.86, "optB88-vdW": -1.23, "HSE06-D3(BJ)": -0.81, "ωB97M-V": -0.92, "spread": "0.42 eV (48%)"}, "desorption_barrier_of_the_by_product_eV": {"r²SCAN+rVV10": 0.06, "rev-vdW-DF2": 0.06, "optB88-vdW": 0.08, "HSE06-D3(BJ)": 0.08, "ωB97M-V": 0.08, "spread": "0.02 eV"}, "vibrations": "calculated", "log10_prefactor_per_second_at_250_C": 13.0, "notes_on_the_results": {"doubts": ["Bonds changed as its surface was relaxed, so that may differ from its description."]}}, "log10_rate_of_the_fastest_reaction_per_site_per_second": {"r²SCAN+rVV10": [-3.8, -2.7, -2.3], "rev-vdW-DF2": [-3.3, -2.7, -2.3], "optB88-vdW": [-1.0, 0.9, 0.8], "HSE06-D3(BJ)": [-5.5, -3.2, -2.7], "ωB97M-V": [-4.3, -2.7, -2.3], "spread": [4.5, 4.1, 3.5]}, "other_reactions": [{"equation": "O–H* + MoCp₂H₂ → O–MoH₂(C₅H₅)* + CpH", "r²SCAN+rVV10": {"top_eV": 0.04, "reaction_energy_with_the_by_product_in_the_gas_eV": 1.22}}]}}, "co_reactant_on_the_clean_surface": {"Mo(110)": {"cell": "1.12 nm², 64 atoms before the gas, 3×3 k-points and 510 eV", "whole_molecule": {"held_by": "2 bonds between its H and the face's Mo", "shortest_distances_Å": {"its H to the face's Mo": 1.88}, "its_most_stretched_bond": "H–H, by 17%", "bader_charge_of_the_bound_molecule_e": -0.17, "binding_energy_eV": {"r²SCAN+rVV10": -0.5, "rev-vdW-DF2": -0.4, "optB88-vdW": -0.35, "spread": "0.15 eV (30%)"}, "vibrations": "calculated", "desorption": {"log10_prefactor_per_second_at_250_C": 14.5, "log10_rate_constant_per_second": {"r²SCAN+rVV10": [9.2, 10.2, 10.9], "rev-vdW-DF2": [10.3, 11.1, 11.7], "optB88-vdW": [10.9, 11.6, 12.1], "spread": [1.7, 1.4, 1.2]}}}, "fastest_reaction_by_r²SCAN+rVV10_at_250_C": {"equation": "H₂ → H* + H*", "sort": "scission of its H–H bond", "lengths_at_its_top_Å": {"H–H, parting": 1.06}, "bader_charge_of_the_gas's_atoms_at_its_end_e": -0.98, "barrier_eV": {"r²SCAN+rVV10": 0.05, "rev-vdW-DF2": 0.07, "optB88-vdW": 0.08, "spread": "0.03 eV"}, "top_eV": {"r²SCAN+rVV10": -0.45, "rev-vdW-DF2": -0.34, "optB88-vdW": -0.27, "spread": "0.18 eV (40%)"}, "reaction_energy_eV": {"r²SCAN+rVV10": -1.62, "rev-vdW-DF2": -1.41, "optB88-vdW": -1.33, "spread": "0.29 eV (18%)"}, "vibrations": "calculated"}, "log10_rate_of_the_fastest_reaction_per_site_per_second": {"r²SCAN+rVV10": [6.3, 6.2, 6.2], "rev-vdW-DF2": [6.3, 6.2, 6.1], "optB88-vdW": [6.2, 6.2, 6.1], "spread": [0.1, 0.0, 0.1]}}}, "co_reactant_on_what_the_precursor_leaves_at_250_C": {"SiO₂": {"the_fragment": "It's the product of O–H* + MoCp₂H₂ → O–MoH(C₅H₅)₂* + H₂. The fragment is taken as given. By r²SCAN+rVV10 at 250 °C and 10 Pa it forms at 10^-2.7 s⁻¹ for each site. That first reaction has doubts of its own. An atom that is called the face's may be the fragment's.", "cell": "1.45 nm², 122 atoms before the gas, 1×1 k-points and 540 eV", "whole_molecule": {"held_by": "no bond or hydrogen bond, going by distances", "shortest_distances_Å": {"its H to the face's H": 2.27}, "bader_charge_of_the_bound_molecule_e": 0.0, "binding_energy_eV": {"r²SCAN+rVV10": -0.14, "rev-vdW-DF2": -0.14, "optB88-vdW": -0.16, "HSE06-D3(BJ)": -0.17, "ωB97M-V": -0.14, "spread": "0.03 eV (21%)"}, "vibrations": "calculated", "desorption": {"log10_prefactor_per_second_at_250_C": 13.1, "log10_rate_constant_per_second": {"r²SCAN+rVV10": [12.6, 12.7, 12.7], "rev-vdW-DF2": [12.5, 12.6, 12.7], "optB88-vdW": [12.3, 12.5, 12.6], "HSE06-D3(BJ)": [12.2, 12.4, 12.5], "ωB97M-V": [12.5, 12.6, 12.7], "spread": [0.4, 0.3, 0.2]}}}, "fastest_reaction_by_r²SCAN+rVV10_at_250_C": {"equation": "MoH(C₅H₅)₂* + H₂ → MoH₂(C₅H₅)₂* + H*, with that H on an atom that held the fragment, and then MoC₁₀H₁₂ leaves to the gas", "doubts": ["Its top is the highest structure on the lowest way through all that DFT's search calculated, and may be no true saddle.", "Some of these results are doubtful; see the notes after them."], "sort": "scission of its H–H bond across the fragment's bond to the face", "lengths_at_its_top_Å": {"H–H, parting": 0.76, "H–O, forming": 2.15, "Mo–H, forming": 2.48}, "barrier_eV": {"r²SCAN+rVV10": 1.22, "rev-vdW-DF2": 1.21, "optB88-vdW": 1.22, "HSE06-D3(BJ)": 1.23, "ωB97M-V": 1.26, "spread": "0.05 eV (4%)"}, "top_eV": {"r²SCAN+rVV10": 1.08, "rev-vdW-DF2": 1.07, "optB88-vdW": 1.06, "HSE06-D3(BJ)": 1.07, "ωB97M-V": 1.12, "spread": "0.06 eV (6%)"}, "reaction_energy_with_the_by_product_in_the_gas_eV": {"r²SCAN+rVV10": 0.87, "rev-vdW-DF2": 0.86, "optB88-vdW": 1.23, "HSE06-D3(BJ)": 0.81, "ωB97M-V": 0.92, "spread": "0.42 eV (48%)"}, "desorption_barrier_of_the_by_product_eV": {"r²SCAN+rVV10": 1.19, "rev-vdW-DF2": 1.1, "optB88-vdW": 1.38, "HSE06-D3(BJ)": 1.29, "ωB97M-V": 1.21, "spread": "0.28 eV (24%)"}, "vibrations": "calculated", "log10_prefactor_per_second_at_250_C": 11.6, "notes_on_the_results": {"doubts": ["An approximate top stands in for its transition state, so its rate is rough.", "Its by-product was taken away and the rest relaxed. A short scan of any bond that held it met nothing harder than the reaction itself, but no saddle was searched for, so the rate is an upper limit."]}}, "log10_rate_of_the_fastest_reaction_per_site_per_second": {"r²SCAN+rVV10": [-9.2, -6.6, -4.8], "rev-vdW-DF2": [-9.0, -6.5, -4.7], "optB88-vdW": [-8.9, -6.4, -4.6], "HSE06-D3(BJ)": [-9.0, -6.4, -4.7], "ωB97M-V": [-9.7, -7.0, -5.1], "spread": [0.8, 0.6, 0.5]}, "other_reactions": [{"equation": "MoH(C₅H₅)₂* + H₂ → MoH₂(C₅H₅)* + CpH", "doubts": ["Some of these results are doubtful; see the notes after them."], "r²SCAN+rVV10": {"top_eV": 1.73, "reaction_energy_with_the_by_product_in_the_gas_eV": 2.04}, "notes_on_the_results": {"doubts": ["Its top is a constrained structure, and no saddle."]}}]}}, "comparison": {"about": "These are calculated steps on ideal slabs, and no forecast of whether or where a film grows, even where the methods agree. A rule that we built on such steps called 22 of 50 published cases of selective deposition rightly (44%), where always saying “no selectivity” gets 25. What follows comes from the same states as the rates above. The precursor's uptake is how often an empty site gains it for at least a second. Where the bound molecule stays that long, every collision is assumed to count, less any that a calculated saddle before that state turns back. Otherwise it's the collisions times the chance of its likeliest reaction that leaves its central atom there. It has a range where a product can fall back or carry that atom off, or where the whole molecule, if it ignored its neighbours, would fill most sites but leaves within a second, as the further step that uses that state up takes a second or no time. Where r²SCAN+rVV10 has a by-product leave within that second, its calculated exit is the further step, and gives no range.", "log10_of_the_precursor's_uptake_on_Mo(110)_over_that_on_SiO₂": {"r²SCAN+rVV10": ["0.0 to 7.5", 6.9, 6.5], "rev-vdW-DF2": ["4.5 to 7.5", 6.9, 6.5], "optB88-vdW": ["0.0 to 2.9", 3.2, 3.4], "spread": [4.6, 3.7, 3.1]}, "at_250_C": "By r²SCAN+rVV10, on Mo(110) the precursor binds by 3.6 eV and stays, and is assumed to be taken up at every collision, which is an upper limit, as any barrier on its way in is left out. On Mo(110) its bound state already has a bond far longer than in the gas, and so is partly reacted. On SiO₂ the precursor is taken up by reacting (O–H* + MoCp₂H₂ → O–MoH(C₅H₅)₂* + H₂), at about 10^-3 s⁻¹. Its calculated uptake is at least tenfold faster on Mo(110) by all 3 methods. It's over 1 s⁻¹ on both by optB88-vdW."}, "run_times": {"about": "Measured hours of all the calculations that this pair draws on, most of which other records share. A card is a GPU.", "programs": ["dft", "dft", "PET-MAD-S 1.6.0", "simple-dftd3 1.7"], "r²SCAN+rVV10": {"core_hours": 887.12}, "rev-vdW-DF2": {"core_hours": 60.5}, "optB88-vdW": {"core_hours": 42.98}, "HSE06-D3(BJ)": {"core_hours": 12.56, "card_hours": 0.06}, "ωB97M-V": {"core_hours": 52.5, "card_hours": 0.17}, "searches, and other runs": {"core_hours": 240.57, "card_hours": 0.18}}}